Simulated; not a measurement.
{"formula": "V5O9", "space_group": "P-1", "property": "the band gap in LAK, TASK, mTASK or HLE17, semilocal stand-ins for a hybrid", "method": {"name": "a meta-GGA made for gaps, starting from the crystal as relaxed in r²SCAN+U (U = 1 eV on V)", "program": "VASP 6.6.1", "settings": {"functional": "HLE17"}, "run_in": "HLE17", "in_general": "Each meta-GGA is self-consistent on the ground state's structure and magnetic order, without spin–orbit coupling. Against measured gaps, our mean signed errors for s–p semiconductors and for insulators over 4.5 eV were: TASK +0.1 and −0.5 eV, mTASK +0.4 and +0.5, LAK −0.2 and −2.4, HLE17 −0.3 and −1.7, and r²SCAN −0.6 and −2.5. All were low for oxides with empty d shells, and TASK averaged −0.7 in oxides and fluorides. VASP gives the levels, and our own scripts find the band edges. Any check in GPAW calls Libxc through a wrapper of our own for LAK and HLE17, and makes some of its PAW files afresh.", "caveats": ["HLE17's authors scaled its exchange and correlation empirically, partly to match semiconductors' measured band gaps, and this crystal may have been among those used."]}, "caution": "Some of these results are doubtful; see the notes after them.", "structure": {"cell": {"a": 5.5, "b": 6.962, "c": 8.405, "alpha": 70.55, "beta": 74.75, "gamma": 71.83}, "sites": [["V", "1a", 0, 0, 0], ["V", "1c", 0, 0.5, 0], ["V", "2i", 0.2659, 0.1832, 0.5754], ["V", "2i", 0.2781, 0.6776, 0.5833], ["V", "2i", 0.3599, 0.6634, 0.1962], ["V", "2i", 0.3594, 0.1449, 0.2125], ["O", "2i", 0.0281, 0.688, 0.756], ["O", "2i", 0.0636, 0.7022, 0.4194], ["O", "2i", 0.0907, 0.696, 0.0789], ["O", "2i", 0.2526, 0.9631, 0.136], ["O", "2i", 0.2873, 0.9961, 0.7942], ["O", "2i", 0.3113, 0.9643, 0.4647], ["O", "2i", 0.3718, 0.3498, 0.9772], ["O", "2i", 0.4087, 0.3488, 0.3269], ["O", "2i", 0.419, 0.3679, 0.633]], "relaxed_in": "r²SCAN+U (U = 1 eV on V)", "starting_structure": "a measured one from the Crystallography Open Database"}, "values": {"band_gap_in_HLE17_in_eV": 0, "excess_of_the_least_direct_gap_over_the_band_gap_in_HLE17_in_eV": null}, "notes_on_the_results": {"notes": ["Band gap in HLE17, by VASP, on the structure and in the magnetic order that r²SCAN+U gave: none, as the valence and conduction bands overlap, by at least 0.20 eV. It is a half-metal, with a gap of 3.34 eV in the minority spin. It keeps the ground state's symmetry and order of moments, so a gapped state with the orbitals or the charges ordered otherwise would be missed. It has no U, but was started by a run in r²SCAN with one, in the ground state's filling of the d orbitals, and ended with markedly different occupations.", "Band gap in r²SCAN+U itself, by our DFT code in the ground state: none, or under 0.05 eV, as the valence and conduction bands touch or nearly do.", "Moments within atomic spheres in HLE17: V 0.96 to 1.56 μB (r²SCAN+U has 0.87 to 1.42), O 0.06 to 0.17 μB (r²SCAN+U has 0.07)."], "on_the_method": {"caveats": ["The run that gave this gap has no U, but was started by a run in r²SCAN with one, in the ground state's filling of the d orbitals, and ended with markedly different occupations."]}}, "run_times": {"this_calculation": ["VASP, HLE17 ground state and band-edge search, including its r²SCAN+U start (28 atoms, 90 k-points, spin-polarised): 3.6 h on 16 vCPUs (AMD EPYC)."]}}